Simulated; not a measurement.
{"subject": "Diffusion of one Al adatom on Ir(111) under 3% of biaxial compression", "series": ["Adatoms on Ir(111) under 3% of biaxial compression, in which the adatom changes", "Al adatoms on Ir(111), under strain, in which the biaxial strain changes"], "substrate": "The cell has Ir₆₄ and one adatom, in 10.52 × 10.52 Å at 60°, and is 22.1 Å high. It was cut from the fcc crystal (a = 3.834 Å in r²SCAN+rVV10), with close-packed rows along x, and its lowest 32 atoms are held. The clean slab was relaxed in each semilocal method, also from one random shake, which found nothing lower by over 0.02 eV. No other reconstruction was tried, whatever the real face does.", "method": {"r²SCAN+rVV10": "Plane-wave PAW in the DFT code, with a cutoff of 570 eV (the middle of a smooth one), 3 × 3 k-points centred on Γ, Gaussian smearing of 0.15 eV extrapolated to zero, and a dipole correction. Spin is collinear, with a free moment. Each site and saddle is converged to 0.03 eV/Å on DFT's own forces, and each saddle's DFT curvature along its path is negative or nearly zero, unless a doubt says otherwise. Forces had an SCF tolerance of 1e-6 eV an atom, which is looser than the default. Each energy had the default, and the program's search for lower electronic states.", "PBEsol": "Converged in the same way at its own lattice constant (-0.1%), with a cutoff of 420 eV. Its points began at r²SCAN+rVV10's, and it had no search of its own for other sites or paths.", "RPBE": "Converged in the same way at its own lattice constant (+1.4%), with a cutoff of 420 eV. Its points began at r²SCAN+rVV10's, and it had no search of its own for other sites or paths.", "search": "The learned potential PET-MAD-S v1.6.0 and then PET-OMAD-S v1.0.0, corrected to this case's 10 r²SCAN+rVV10 points, proposed the structures. From 6 unlike places it found 2 sites and traced 1 path between sites, and 4 exchanges with one surface atom, of which DFT followed the lowest if it came within about 0.6 eV of the hops. Every energy here is DFT's, but which sites a saddle joins, and the stability of each point in other directions, rest on that corrected potential. An exchange that DFT didn't follow can still end far below the adatom's lowest site.", "left_out": "The energies have no zero-point or thermal part, and no spin–orbit coupling. The cell is neutral, and the surface has no defects but those named."}, "known_errors": ["No measurement on a strained, capped, alloyed or partly covered metal was compared. Against 87 measured barriers on flat faces, mostly of metals, r²SCAN+rVV10's median error is 26% (0.08 eV), more often too high than too low, which misses our mark of 20%. Between cases that share an adatom or a substrate and differ by over 0.1 eV, it has the right order in 169 of 186 pairs, with a mean error of 47% of the mean difference. The measurements have errors too, and those of different laboratories sometimes differ severalfold. On the 67 that all three have, the median errors are 25% in r²SCAN+rVV10, 26% in PBEsol and 19% in RPBE.", "Against 26 measured adsorption energies of metal atoms, nearly all on metals, r²SCAN+rVV10's median error is 26% (0.53 eV; always guessing the measured median gives 15%), and it binds too strongly in 21. That misses our mark of 10%.", "A harder search from other starts, begun on another potential, was made for 24 random cases of this sort. It changed none of 31 barriers by over 0.03 eV, and 2 more had a value in only one of the searches. Rearranged structures are only met by chance, and it met one over 0.1 eV below the usual search's lowest in 1 of those cases. In one its lowest site was 1.6 eV (20%) higher.", "In 15 random cases on flat metals, two more layers with a finer k-mesh and more vacuum changed barriers by a mean of 0.01 eV (2% of their mean size) and at most 0.03 eV, and adsorption energies by a mean of 0.04 eV (1% or less of their mean size) and at most 0.14 eV. In 1 case the larger cell gave no barrier. In one more the two cells' lowest sites were unlike structures, 2.8 eV apart.", "In 11 random cases on flat metals, a wider cell changed barriers by a mean of 0.01 eV (3% of their mean size) and at most 0.07 eV, and adsorption energies by a mean of 0.04 eV (1% of their mean size) and at most 0.11 eV. In one more the two cells' lowest sites were unlike structures, 1.1 eV apart."], "meanings": "An adsorption energy is from the clean slab and the free atom, and is negative where the atom binds. A barrier for hopping is the highest saddle on the lowest route that was found from the adatom's lowest site to a copy of it, less that site's energy. A structure counts as rearranged, and not as a site, if an atom of the slab has left its place, or if the adatom lies over 2 Å below where it would touch the slab from above (by covalent radii).", "energies_eV": {"barrier for hopping, in the easiest direction": {"r²SCAN+rVV10": 0.185, "PBEsol": 0.17, "RPBE": 0.153}, "adsorption energy": {"r²SCAN+rVV10": -4.468, "PBEsol": -4.404, "RPBE": -3.697}}, "agreement_between_methods": ["The barrier for hopping spans 0.032 eV among these 3 methods, or 19% of their mean size.", "The adsorption energy spans 0.771 eV among these 3 methods, or 18% of their mean size.", "They agree on the sign of each energy that more than one of them gives."], "rates_per_second": {"about": "At 25, 100, 250 and 400 °C, for crossing one copy of that saddle from the site that its barrier counts from, by transition-state theory with no tunnelling or recrossing. Every method takes r²SCAN+rVV10's prefactors, which treat the adatom alone, on a held slab, as a quantum harmonic oscillator. The prefactors haven't been checked against measurements, and an error of 0.1 eV in a barrier changes a rate 49-fold at 25 °C and 5.6-fold at 400 °C.", "hopping, in the easiest direction": {"prefactor": "4.1e12, 4.0e12, 4.0e12, 4.0e12 (from vibrations of 5.1, 5.2 and 9.7 THz at the site, and 6.5 and 9.9 THz across the saddle)", "note": "The barrier is under 3 kT from 400 °C in PBEsol and RPBE. The motion is then no longer by separate hops, and the rate is only a scale.", "r²SCAN+rVV10": "3.0e9, 1.3e10, 6.7e10, 1.7e11", "PBEsol": "5.4e9, 2.0e10, 9.3e10, 2.2e11", "RPBE": "1.1e10, 3.5e10, 1.4e11, 2.9e11", "fastest_over_slowest": "3.5, 2.7, 2, 1.7"}}, "routes_in_r²SCAN+rVV10": {"barrier for hopping, in the easiest direction": "Routes of this height span the whole plane. On the corrected potential one of them has 2 moves, of 1.5 and 1.5 Å, and advances by (1.3, 2.3) Å."}, "sites_and_saddles_in_r²SCAN+rVV10": {"lowest site": {"place": "an hcp hollow (above an atom of the second layer)", "nearest_neighbours_A": "3 Ir at 2.45", "height_over_the_clean_slab's_outermost_atom_A": 1.94, "most_displaced_atom_of_the_slab": "Ir, by 0.08 Å", "adatom's_Bader_charge_e": 1.43, "adatom's_Hirshfeld_moment_muB": 0.31, "cell's_moment_muB": 0.51, "change_in_the_work_function_eV": -0.57, "atoms_around_the_adatom_A": "Al 0.00 0.00 0.00; Ir -1.36 0.79 -1.88; Ir 0.00 -1.57 -1.88; Ir 1.36 0.79 -1.88; Ir -2.64 -1.52 -1.95; Ir 0.00 3.05 -1.95; Ir 2.64 -1.53 -1.95; Ir 0.00 0.00 -4.13"}, "saddle of the hop": {"energy_over_the_lowest_site_eV": 0.185, "place": "a bridge", "nearest_neighbours_A": "2 Ir at 2.40", "height_over_the_clean_slab's_outermost_atom_A": 2.03, "most_displaced_atom_of_the_slab": "Ir, by 0.07 Å", "adatom's_Bader_charge_e": 1.32, "adatom's_Hirshfeld_moment_muB": 0.39, "cell's_moment_muB": 0.6, "change_in_the_work_function_eV": -0.55, "adatom's_rough_share_of_the_motion_along_the_path": 0.95, "atoms_around_the_adatom_A": "Al 0.00 0.00 0.00; Ir -1.37 -0.02 -1.98; Ir 1.37 -0.02 -1.98; Ir 0.00 2.26 -1.99; Ir 0.00 -2.32 -1.99; Ir 2.64 2.26 -2.03; Ir -2.64 2.26 -2.03; Ir 2.64 -2.31 -2.04; Ir -2.64 -2.31 -2.04"}, "other site 1": {"energy_over_the_lowest_site_eV": 0.025, "place": "an fcc hollow (above no atom of the second layer)", "nearest_neighbours_A": "3 Ir at 2.47", "height_over_the_clean_slab's_outermost_atom_A": 1.99, "most_displaced_atom_of_the_slab": "Ir, by 0.08 Å", "adatom's_Bader_charge_e": 1.4, "adatom's_Hirshfeld_moment_muB": 0.36, "cell's_moment_muB": 0.55, "change_in_the_work_function_eV": -0.55, "atoms_around_the_adatom_A": "Al 0.00 0.00 0.00; Ir -1.34 -0.77 -1.92; Ir 0.00 1.55 -1.92; Ir 1.34 -0.77 -1.92; Ir -2.65 1.53 -1.99; Ir 0.00 -3.06 -1.99; Ir 2.65 1.53 -1.99"}}, "clean_surface": {"work_function_eV": {"r²SCAN+rVV10": 5.63, "PBEsol": 5.61, "RPBE": 5.35}, "top_layer's_d_band_centre_from_the_Fermi_level_eV": {"r²SCAN+rVV10": {"Ir": -2.58}}}, "free_atom": {"moment_muB": {"r²SCAN+rVV10": 1.0, "PBEsol": 1.0, "RPBE": 1.0}}, "run_times": ["r²SCAN+rVV10 relaxation of a bulk metal in the DFT code (1 atoms): 12 s on 8 vCPUs (AMD EPYC).", "r²SCAN+rVV10 relaxation of a clean slab (64 atoms): 561 s on 16 vCPUs (AMD EPYC).", "search for sites and paths on the learned potential PET-MAD-S v1.6.0 (65 atoms): 179 s on 8 vCPUs (AMD EPYC).", "r²SCAN+rVV10 single points that steer the search in the DFT code (65 atoms): 18 s on one H100.", "search for sites and paths on the learned potential PET-OMAD-S v1.0.0, corrected to the DFT points so far, 2 runs (65 atoms): 84 to 156 s each on 8 vCPUs (AMD EPYC).", "r²SCAN+rVV10 points that settle a minimum, and its search for lower states, in the DFT code, 2 runs (65 atoms): 58 to 66 s each on one H100.", "r²SCAN+rVV10 points that settle a saddle, and its search for lower states, in the DFT code (65 atoms): 97 s on one H100.", "r²SCAN+rVV10 single point of a clean slab, with the search for lower states, in the DFT code (64 atoms): 1,066 s on 16 vCPUs (Intel Xeon).", "r²SCAN+rVV10 states of a free atom in the DFT code (1 atoms): 332 s on 8 vCPUs (AMD EPYC).", "r²SCAN+rVV10 single points for the adatom's vibrations in the DFT code, 2 runs (65 atoms): 44 to 50 s each on one H100.", "PBEsol relaxation of a bulk metal in the DFT code (1 atoms): 8 s on 8 vCPUs (AMD EPYC).", "PBEsol relaxation of a clean slab, 2 runs (64 atoms): 25 to 259 s each on 16 vCPUs (AMD EPYC, Intel Xeon).", "PBEsol single point of a clean slab, with the search for lower states, in the DFT code (64 atoms): 249 s on 16 vCPUs (Intel Xeon).", "PBEsol states of a free atom in the DFT code (1 atoms): 65 s on 8 vCPUs (AMD EPYC).", "PBEsol points that settle a minimum, and its search for lower states, in the DFT code, 2 runs (65 atoms): 24 to 27 s each on one H100.", "PBEsol points that settle a saddle, and its search for lower states, in the DFT code (65 atoms): 32 s on one H100.", "RPBE relaxation of a bulk metal in the DFT code (1 atoms): 9 s on 8 vCPUs (AMD EPYC).", "RPBE relaxation of a clean slab, 2 runs (64 atoms): 38 to 451 s each on 16 vCPUs (Intel Xeon).", "RPBE single point of a clean slab, with the search for lower states, in the DFT code (64 atoms): 300 s on 16 vCPUs (AMD EPYC).", "RPBE states of a free atom in the DFT code (1 atoms): 41 s on 8 vCPUs (AMD EPYC).", "RPBE points that settle a minimum, and its search for lower states, in the DFT code, 2 runs (65 atoms): 26 to 31 s each on one H100.", "RPBE points that settle a saddle, and its search for lower states, in the DFT code (65 atoms): 38 s on one H100."]}